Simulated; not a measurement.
{"formula": "Sc5Hf", "space_group": "Amm2", "property": "Bader charges", "method": {"name": "r²SCAN, with Bader's analysis of the density", "program": "our DFT code", "known_error": "In our tests on over 100 crystals, our DFT code's and VASP's mean charges of an element differed by 0.01 e in the median, and by about 0.3 e at most, in perchlorates, where our DFT code's match a calculation with all the electrons."}, "notes": ["A Bader charge is not an oxidation state: in a salt it's usually smaller, and in an alloy it also counts how the atoms share the space.", "Our own script averages the atoms' charges, and gives any maximum of the density on a bond between two like atoms of a non-metal or metalloid to those atoms.", "Electrons between the atoms, as in an electride, count as an atom's unless the density has a maximum there.", "The values leave out spin–orbit coupling."], "caution": "Some of these results are doubtful; see the notes after them.", "values": {"mean_charges_e": {"Sc": null, "Hf": -2.46}, "mean_basin_volumes_Å3": {"Sc": 19.5, "Hf": 44.1}, "electrons_outside_the_atoms_per_formula_unit": null}, "structure": {"cell": {"a": 5.246, "b": 3.265, "c": 17.018}, "sites": [["Sc", "2a", 0, 0, 0], ["Sc", "2a", 0, 0, 0.3314], ["Sc", "2a", 0, 0, 0.6632], ["Sc", "2b", 0.5, 0, 0.2182], ["Sc", "2b", 0.5, 0, 0.891], ["Hf", "2b", 0.5, 0, 0.553]], "relaxed_in": "r²SCAN", "starting_structure": "a calculated one from the Alexandria database"}, "ground_state": {"method": "r²SCAN", "program": "our DFT code", "energy_above_hull_meV_per_atom": 32, "magnetic_order": "ferromagnetic", "kind_of_order_is_decided_in_this_method": false}, "notes_on_the_results": {"notes": ["The density has maxima away from the nuclei, whose 0.53 electrons per formula unit belong to no atom.", "Some are so faint that a small change of the density could remove them. Sc has +0.60 e with them and about +0.49 without, so its charge is not settled.", "The basins leave out 3% of the cell, where the density is under 0.001 electrons per bohr³ or belongs to no atom.", "The remaining notes are on the crystal's structure and ground state.", "The magnetic order is undecided, since the lowest states are too close to rank with confidence. DFT often gives a metal weak moments that the real one lacks, so this one's may not be real."]}, "run_times": {"this_property": ["Our DFT code, r²SCAN single point with Bader charges (6 atoms, 864 k-points, spin-polarised): 70 s on 16 vCPUs (AMD EPYC)."]}}